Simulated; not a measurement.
{"formula": "W3Se2S4", "space_group": "P-6m2", "property": "refractive index and optical absorption", "method": {"name": "r²SCAN+rVV10 by independent particles, moved to HSE06's gap, without excitons, local fields, phonons or spin–orbit coupling", "program": "dft", "known_error": "In our tests on 54 crystals with direct gaps over 1.2 eV, it missed the refractive index measured below the gap by 3% on average, while Abbe numbers were about a quarter too high, and absorption near the edge was often only half the measured."}, "notes": ["Local fields would lower the index and the absorption most for light polarised perpendicular to its layers. In our tests on four layered semiconductors, that index less the one within the layers was 0.2 to 0.6 too high, so a large birefringence may be half the real one, and a small one many times too small or of the wrong sign. If p, d or f levels of W form a band edge, spin–orbit coupling mixes them, which can brighten a weak or forbidden transition, though not one that parity forbids, and can shrink the spread between polarisations.", "The onsets share the error of HSE06's gap. In our tests on 150 semiconductors to which it gave 1 to 4 eV, HSE06 missed the measured gap by 0.3 eV on average, and was up to about 1 eV too narrow in ionic ones.", "The remaining notes are on the crystal's structure and ground state.", "With spin–orbit coupling a gap in r²SCAN+rVV10 is usually too narrow, so it needn't be nearer the real one than the gap without."], "caution": "Some of these results are doubtful; see the notes after them.", "values": {"refractive_index_at_long_wavelengths": 3.32, "electronic_permittivity": 11.0, "refractive_index_at_589_nm": 4.23, "refractive_index_at_589_nm_by_polarisation": {"across c": 4.72, "along c": 3.03}, "birefringence_at_long_wavelengths": 0.711, "birefringence_at_589_nm": 1.688, "abbe_number": null, "onset_of_direct_absorption_at_1_per_μm_eV": 2.07, "onset_above_band_gap_eV": 0.68, "onset_of_direct_absorption_at_10_per_μm_eV": 2.35, "direct_absorption_at_589_nm_per_μm": 4.3, "efficiency_of_an_ideal_solar_cell_0.5_μm_thick_by_direct_absorption_percent": 14.3}, "structure": {"cell": {"a": 3.21, "c": 19.665}, "sites": [["W", "1a", 0, 0, 0], ["W", "2h", "1/3", "2/3", 0.3271], ["Se", "2h", "1/3", "2/3", 0.0864], ["S", "2g", 0, 0, 0.2483], ["S", "2g", 0, 0, 0.4058]], "relaxed_in": "r²SCAN+rVV10", "starting_structure": "a calculated one from the Alexandria database"}, "ground_state": {"method": "r²SCAN+rVV10", "program": "dft", "energy_above_hull_meV_per_atom": 20, "magnetic_order": "none"}, "notes_on_the_results": {"notes": ["Every transition is moved up by 0.29 eV, which makes the least direct gap 1.39 eV, as in HSE06. That is also its band gap.", "The transition across r²SCAN+rVV10's least direct gap, at H, is weak: its Kane energy 2|p|²/m is 0.03 eV, as a mean over polarisations (0.05 across c and 0.00 along c). That is summed over the 2 transitions within about 0.03 eV of the lowest. The first transition at that point whose mean Kane energy is 1 eV or more lies 0.72 eV higher.", "Direct absorption that is under 1 per μm, but can still matter in a thick piece, begins at the least direct gap of 1.39 eV.", "Some polarisation reaches 1 per μm at 2.07 eV, and at 2.62 eV all of them do, a spread of 0.56 eV. By axis, it is first reached at 2.07 eV across c and 2.62 eV along c.", "Up to 8 eV, the mean ε₂, smoothed by 0.1 eV, has peaks of 14 at 3.5 eV and 12 at 5.4 eV.", "Light of 589 nm lies above the direct gap, so the index there is the real part of a complex one, which we haven't tested and which can change fast with the wavelength. The mean index rises by 0.3100 from 656 to 486 nm, for an Abbe number of 10.4, which doesn't count, since the crystal absorbs at or near those wavelengths.", "Sunlight (AM1.5G) offers 33.2 mA/cm² above the band gap of 1.39 eV, of which a film 500 nm thick on a mirror, with no reflection at its front, absorbs 14.5. With only the radiative loss of a perfect absorber with that gap, a film's efficiency would be 14.3%.", "Spin–orbit coupling, which is left out, narrows the least direct gap by 0.30 eV, and may move the onsets by as much. The absorption at 589 nm could then be much stronger.", "The remaining notes are on the crystal's structure and ground state.", "At its size, the gap in r²SCAN+rVV10 is typically 20 to 40% too narrow, by our tests, and can be under half the real one."]}, "run_times": {"this_property": ["HSE06 single point with band energies (9 atoms, 162 k-points, bands at 1 k-point): 46 s on 16 vCPUs (AMD EPYC).", "r²SCAN+rVV10 single point with independent-particle optics, 2 runs (9 atoms, 162 k-points): 24 s (1 k-point for the optics, 29 empty bands) and 4.7 min (50 empty bands, k·p interpolation between the k-points) on 4 vCPUs (AMD EPYC).", "Together these used 33 vCPU-minutes."]}}